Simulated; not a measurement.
{"formula": "CdC2O4·3H2O", "space_group": "P-1", "property": "band gap", "method": {"name": "HSE06, without phonons or spin–orbit coupling, but for the values that name the coupling", "program": "dft"}, "notes": ["HSE06's band edges were sought on its k-mesh, at points where the ground state's bands lie at or near their edges, and where its own levels pointed to a narrower gap. So a place that symmetry doesn't fix is usually taken from those bands, and is only rough.", "Coordinates of k are in the reciprocal axes of the conventional cell."], "values": {"band_gap_eV": 5.39, "gap_type": "indirect", "valence_top_at": "Γ", "conduction_bottom_at": "near k = (0.11, 0.43, 0.25)", "least_direct_gap_eV": 5.42, "least_direct_gap_at": "Γ", "band_gap_with_spin_orbit_eV": 5.39}, "structure": {"cell": {"a": 5.98, "b": 6.501, "c": 8.352, "alpha": 74.54, "beta": 73.57, "gamma": 80.73}, "sites": [["Cd", "2i", 0.0497, 0.2978, 0.2049], ["H", "2i", 0.0379, 0.8887, 0.1444], ["H", "2i", 0.2404, 0.0094, 0.5678], ["H", "2i", 0.2815, 0.9023, 0.1683], ["H", "2i", 0.388, 0.7619, 0.4148], ["H", "2i", 0.3968, 0.8386, 0.6808], ["H", "2i", 0.3986, 0.3041, 0.7219], ["C", "2i", 0.0593, 0.3961, 0.5486], ["C", "2i", 0.4325, 0.584, 0.9414], ["O", "2i", 0.0875, 0.3937, 0.6928], ["O", "2i", 0.1183, 0.2424, 0.4771], ["O", "2i", 0.1581, 0.9867, 0.1135], ["O", "2i", 0.2214, 0.5566, 0.9622], ["O", "2i", 0.2867, 0.8552, 0.6087], ["O", "2i", 0.4318, 0.7231, 0.3035], ["O", "2i", 0.459, 0.2673, 0.164]], "relaxed_in": "r²SCAN+rVV10", "starting_structure": "a measured one from the Crystallography Open Database"}, "ground_state": {"method": "r²SCAN+rVV10", "program": "dft", "energy_above_hull_meV_per_atom": 37, "band_gap_eV": 4.05, "magnetic_order": "none"}, "notes_on_the_results": {"notes": ["Spin–orbit coupling doesn't change the gap in r²SCAN on this structure, and so is taken not to change HSE06's.", "The remaining notes are on the crystal's structure and ground state.", "Its volume ends 5% smaller than in the measured structure from which it began. The calculation leaves out thermal and zero-point expansion.", "The crystal's relaxation began in space group P1 with 32 atoms in the primitive cell, and ended within 0.03 Å of the higher symmetry of space group P-1."], "on_the_method": {"known_error": "In our tests on crystals other than halides to which it gave 4 to 6 eV, HSE06 missed 14 measured band gaps by 0.4 eV on average, nearly always too narrow, and 28 edges of absorption by as much, either way."}}, "run_times": {"this_property": ["HSE06 single point with band energies (32 atoms, 18 k-points, bands at 11 k-points): 30 s on 16 vCPUs (AMD EPYC).", "r²SCAN single point, 2 runs (32 atoms): 6 s (40 k-points) and 21 s (140 k-points) on 16 vCPUs (AMD EPYC).", "r²SCAN single point with band energies, 3 runs (32 atoms, 40 k-points): from 9 s (bands at 15 k-points) to 16 s (bands at 145 k-points) on 16 vCPUs (AMD EPYC), summing to 36 s.", "r²SCAN+SOC single point with band energies (32 atoms, 40 k-points, with a search for the band edges over many further k-points): 35 s on 16 vCPUs (AMD EPYC).", "Together these used 34 vCPU-minutes.", "Of these, the runs added for a study of the band edges with spin–orbit coupling (methods run: r²SCAN, r²SCAN+SOC) used 26 vCPU-minutes.", "A calculation may also rest on runs that weren't added for it."]}}